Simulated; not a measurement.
{"formula": "VCrPd14", "space_group": "P4/mmm", "property": "magnetic ground state among collinear orders", "method": {"name": "r²SCAN", "program": "dft", "known_error": "On metals of V to Ni other than oxides and halides in our tests, it told rightly whether a magnet has a net moment or is an antiferromagnet in 82 of 96, made strong magnets' net moments 14% too large on average, and gave moments to 13 of 22 that have no magnetic order. Its competing phases and elements may have used any of our builds. Put on one zero, their energies agreed within 0.13 meV per atom in nine of ten, but about one magnetic run in fifty ended in another state."}, "notes": ["The moments are spins alone, and a site's is that within a sphere whose radius is about 0.4 of its atom's shortest bond.", "A label such as Pd4 counts that element's sites, in the structure's order.", "r²SCAN puts the magnetic metals Cr, Fe and Co too low in energy beside many of their compounds, so one that has been made can seem unstable, most of all where that element is among its competing phases.", "Plain r²SCAN's moments in the antiferromagnetic metals that we tested were about right where the measured ones are large, but 1 to 2 μB too high where those are about 2 μB or less. Plain r²SCAN also gives moments, small or large, to many metals that have no magnetic order."], "caution": "Some of these results are doubtful; see the notes after them.", "values": {"magnetic_order": "antiferromagnetic", "kind_of_order_is_decided_in_this_method": true, "net_moment_μB_per_formula_unit": 0.0, "site_moments_μB": {"V": [1.51, -1.51], "Cr": [3.23, -3.23], "Pd4": [0.11, -0.11], "Pd5": [0.05, -0.05]}, "list_of_orders": [{"order": "the ground state's order (spins opposed in all of the Cr–V pairs at 3.88 Å, none of the V–V pairs at 5.49 Å and all at 7.82 Å)", "energy_meV_per_magnetic_atom": -6.2}, {"order": "Cr opposed to V (spins opposed in all of the Cr–V pairs at 3.88 Å, none of the V–V pairs at 5.49 Å and none at 7.82 Å)", "energy_meV_per_magnetic_atom": 0}, {"order": "spins opposed in half of the Cr–V pairs at 3.88 Å, none of the V–V pairs at 5.49 Å and none at 7.82 Å", "energy_meV_per_magnetic_atom": 21}]}, "structure": {"cell": {"a": 5.493, "c": 7.817}, "sites": [["V", "1a", 0, 0, 0], ["Cr", "1c", 0.5, 0.5, 0], ["Pd", "1b", 0, 0, 0.5], ["Pd", "1d", 0.5, 0.5, 0.5], ["Pd", "2e", 0, 0.5, 0.5], ["Pd", "2f", 0, 0.5, 0], ["Pd", "8r", 0.2486, 0.2486, 0.2425]], "relaxed_in": "r²SCAN", "starting_structure": "a calculated one from the Alexandria database"}, "ground_state": {"method": "r²SCAN", "program": "dft", "energy_above_hull_meV_per_atom": 11}, "notes_on_the_results": {"notes": ["By their coarse meshes of k-points, the list's energies can be several meV off.", "Spins are opposed in all of the Cr–V pairs at 3.88 Å and in none of the Cr–Cr pairs at 5.49 Å.", "This is the lowest state found from nine collinear starts. The list's distances and energies, per V or Cr atom, are from rougher runs with fewer k-points, on the structure relaxed from parallel spins. With the full k-points, and relaxed only where that promised a gain, this state lies 10.9 meV per V or Cr atom below the state that parallel spins led to. Relaxing this order promised next to no gain, so its structure is the one to which the parallel start relaxed. Some spins of a parallel start turned over by themselves, so there is no relaxed parallel state to compare with. The list leaves out further states, from +25 up."]}}